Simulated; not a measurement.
{"formula": "La5B2O2N4", "space_group": "C2/m", "property": "plasma frequency and Fermi velocity", "method": {"name": "r²SCAN", "program": "The DFT code and BoltzTraP2 26.3.1", "known_error": "In our tests on 28 metals, its plasma frequencies missed the measured ones by 13% in the median and were mostly too high, most of all in the magnets Fe and FeSn, at 1.7 and 2.6 times the measured."}, "notes": ["BoltzTraP2 interpolated the bands from 314 irreducible k-points. The sums over the Fermi surface are at 300 K, without spin–orbit coupling. The plasma frequency is Drude's, unscreened. All electrons are taken to have one mean free path λ, which isn't calculated. Correlations that make electrons heavier are left out."], "structure": {"cell": {"a": 12.494, "b": 3.652, "c": 9.045, "beta": 106.52}, "sites": [["La", "2a", 0, 0, 0], ["La", "4i", 0.3135, 0, 0.1894], ["La", "4i", 0.3768, 0, 0.6206], ["B", "4i", 0.0542, 0, 0.5897], ["O", "4i", 0.346, 0, 0.9222], ["N", "4i", 0.0274, 0, 0.7412], ["N", "4i", 0.1741, 0, 0.5926]], "relaxed_in": "r²SCAN", "starting_structure": "a calculated one, made by putting other elements into a structure from the Materials Project or the Crystallography Open Database and relaxing it with the learned potential PET-OMat"}, "values": {"plasma_frequency_eV": 2.68, "rms_fermi_velocity_1e5_m_per_s": 4.38, "resistivity_times_mean_free_path_1e-16_ohm_m2": 31.2, "lowest_plasma_frequency_eV": 1.85, "highest_plasma_frequency_eV": 3.51, "resistivity_times_mean_free_path_along_best_axis_1e-16_ohm_m2": 19.4, "resistivity_times_mean_free_path_along_worst_axis_1e-16_ohm_m2": 57.3}, "ground_state": {"method": "r²SCAN", "program": "dft", "energy_above_hull_meV_per_atom": 0, "magnetic_order": "none"}, "notes_on_the_results": {"notes": ["The plasma frequency is 3.51 eV along b, 2.42 normal to the bc plane and 1.85 along c, with a root mean square of 2.68. On their own k-mesh, these sums have 0.22 states per eV and atom at the Fermi level.", "The resistivity times λ is 19.4 × 10⁻¹⁶ Ω m² along b, 37.2 normal to the bc plane and 57.3 along c, with a harmonic mean of 31.2."]}, "run_times": {"this_property": ["r²SCAN single point with band energies, 3 runs (13 atoms, 240 k-points): from 9 s (bands at 111 k-points) to 22 s (bands at 320 k-points) on 16 vCPUs (AMD EPYC), summing to 53 s.", "BoltzTraP2, band interpolation and Boltzmann transport, 2 runs (13 atoms, 3 bands): 3 s (111 irreducible k-points) and 3 s (314 irreducible k-points) on 4 vCPUs (Intel Xeon).", "Together these used 15 vCPU-minutes."]}}